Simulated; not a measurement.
{"formula": "TlBiGeS3", "space_group": "P2_1/m", "property": "effective masses", "method": {"name": "r²SCAN+rVV10 without spin–orbit coupling or phonons, as the bare bands' conductivity masses, averaged over each edge's carriers at 300 K", "program": "The DFT code and BoltzTraP2 26.3.1", "known_error": "Without spin–orbit coupling, masses in compounds of Tl, Pb, Bi, Po or At can be far off, and in our tests on two lead chalcogenides were about four times the measured ones or more."}, "notes": ["A carrier's mass is the harmonic mean over directions.", "The distance to the next band is the least at one k-point, among the states within 0.1 eV of the edge.", "Spin–orbit coupling on its heavy atoms can change the masses markedly.", "Coordinates of k are in the reciprocal axes of the conventional cell.", "The remaining notes are on the crystal's structure and ground state.", "The ground state's two gaps alone don't show whether spin–orbit coupling has inverted the bands.", "Without spin–orbit coupling, the gap in r²SCAN+rVV10 of a compound of Pb, Bi or Po can be far wider than the real one, as it is in PbTe and Bi₂Te₃.", "With spin–orbit coupling a gap in r²SCAN+rVV10 is usually too narrow, unless the bands are inverted, so it needn't be nearer the real one than the gap without."], "caution": "The crystal's structure or ground state is in some doubt; see the notes after the results.", "values": {"electron_mass_mₑ": 0.34, "electron_masses_by_direction_mₑ": {"along c": 0.25, "along b": 0.27, "normal to the bc plane": 0.92}, "electron_density_of_states_mass_mₑ": 0.67, "effective_density_of_conduction_states_at_300_K_per_cm3": 1.4e+19, "conduction_bottom_at": "zone-boundary point k = (0.5, 0.5, 0)", "distance_to_the_next_conduction_band_eV": 0.0, "hole_mass_mₑ": 0.6, "hole_masses_by_direction_mₑ": {"along b": 0.27, "at 15° from [10−1]": 1.1, "at 14° from [101]": 2.4}, "hole_density_of_states_mass_mₑ": 1.2, "effective_density_of_valence_states_at_300_K_per_cm3": 3.5e+19, "valence_top_at": "near k = (0, 0.11, 0)", "distance_to_the_next_valence_band_eV": 0.49}, "structure": {"cell": {"a": 9.006, "b": 3.847, "c": 9.229, "beta": 102.73}, "sites": [["Tl", "2e", 0.1807, 0.25, 0.1624], ["Bi", "2e", 0.1739, 0.25, 0.629], ["Ge", "2e", 0.5297, 0.25, 0.1186], ["S", "2e", 0.4947, 0.25, 0.7163], ["S", "2e", 0.7974, 0.25, 0.1448], ["S", "2e", 0.8618, 0.25, 0.5971]], "relaxed_in": "r²SCAN+rVV10", "starting_structure": "a calculated one from the Alexandria database"}, "ground_state": {"method": "r²SCAN+rVV10", "program": "dft", "energy_above_hull_meV_per_atom": 75, "magnetic_order": "none"}, "notes_on_the_results": {"notes": ["Two bands meet at the conduction bottom, to within 5 meV.", "The remaining notes are on the crystal's structure and ground state.", "The crystal's relaxation moved far from the starting structure.", "The crystal's strongest bonds, judged by their lengths, formed layers before its relaxation, and now form a three-dimensional network."]}, "run_times": {"this_property": ["r²SCAN+rVV10 single point with band energies, 6 runs (12 atoms, 30 k-points): from 8 s (bands at 56 k-points) to 59 s (bands at 277 k-points) on 16 vCPUs (Intel Xeon), summing to 2.9 min.", "r²SCAN+rVV10 single point with band energies (12 atoms, 30 k-points, bands at 1 k-point): 16 s on 4 vCPUs (Intel Xeon).", "BoltzTraP2, band interpolation and Boltzmann transport (12 atoms, 3 bands, 777 irreducible k-points): 27 s on 4 vCPUs (AMD EPYC).", "Together these used 48 vCPU-minutes."]}}